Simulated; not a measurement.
{"formula": "AgSn(SO4)2", "space_group": "R-3", "property": "electronic permittivity and Born charges", "method": {"name": "HSE06 perturbation theory, with the ions held, on the structure from r²SCAN, in its magnetic order", "program": "dft", "known_error": "In our tests of HSE06 on 15 magnetic insulators, beside four in which it gave no value or didn't finish, the electronic permittivity was typically 6% from the measured one, and no crystal's mean error was much over 10%, except in two compounds of Eu, whose values were 20 and 51% too high."}, "notes": ["The indices and the reflectance, at normal incidence, hold well below the gap and above the vibrations, and the polarisability is by Clausius and Mossotti's relation. A single permittivity is a mean over directions, and the single index and the reflectance follow from the mean electronic permittivity. The principal indices are listed lowest first, and the birefringence is their spread.", "Tensors have x along a and y in the plane of a and b, and a Born tensor is that of the atom at its site's listed position, with a row for each direction of the field. An element's sites are numbered in the structure's order.", "The values leave out spin–orbit coupling.", "The remaining notes are on the crystal's structure and ground state.", "r²SCAN can choose the wrong magnetic order, or give one to a crystal that really has none."], "caution": "Some of these results are doubtful; see the notes after them.", "values": {"electronic_permittivity": 3.46, "refractive_index": 1.86, "principal_refractive_indices": [1.859, 1.861, 1.861], "birefringence": 0.002, "reflectance_below_the_gap": 0.09, "electronic_polarisability_Å3_per_formula_unit": 16.3, "electronic_permittivity_tensor": [[3.46, 0, 0], [0, 3.46, 0], [0, 0, 3.45]], "born_charges_e": [{"site": "Ag", "mean": 1.54, "tensor": [[1.53, 0, 0], [0, 1.53, 0], [0, 0, 1.55]]}, {"site": "Sn", "mean": 4.47, "tensor": [[4.63, 0.57, 0], [-0.57, 4.63, 0], [0, 0, 4.14]]}, {"site": "S", "mean": 4.12, "tensor": [[4.25, -1.13, 0], [1.13, 4.25, 0], [0, 0, 3.87]]}, {"site": "O1", "mean": -1.55, "tensor": [[-1.19, 0.23, 0], [-0.23, -1.19, 0], [0, 0, -2.27]]}, {"site": "O2", "mean": -1.86, "tensor": [[-2.16, 1.07, 1.0], [0.67, -1.94, -0.58], [0.79, -0.43, -1.48]]}]}, "structure": {"cell": {"a": 4.923, "c": 21.672}, "sites": [["Ag", "3a", 0, 0, 0], ["Sn", "3b", 0, 0, 0.5], ["S", "6c", 0, 0, 0.2529], ["O", "6c", 0, 0, 0.3197], ["O", "18f", 0.0093, 0.2897, 0.7714]], "relaxed_in": "r²SCAN", "starting_structure": "a calculated one from the Alexandria database"}, "ground_state": {"method": "r²SCAN", "program": "dft", "energy_above_hull_meV_per_atom": 108, "magnetic_order": "antiferromagnetic"}, "notes_on_the_results": {"notes": ["Where the gap without exact exchange is narrow or closed, as it is here, HSE06's electronic permittivity can be far off.", "The structure's stability wasn't tested in HSE06. In r²SCAN a vibration at Γ is imaginary, at 70i cm⁻¹.", "The remaining notes are on the crystal's structure and ground state.", "In r²SCAN, a gap as narrow as this crystal's is often half the real one, or less."]}, "run_times": {"this_property": ["HSE06 single point (24 atoms, 49 k-points, spin-polarised): 64 s on 16 vCPUs (Intel Xeon).", "HSE06 DFPT permittivity and Born charges with their ground state (24 atoms, 49 k-points, further k-points of its own for the field's response, spin-polarised): 15 min on 32 vCPUs (Intel Xeon).", "Together these used 8.3 vCPU-hours."]}}